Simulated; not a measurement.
{"formula": "MnGaBrCl4", "space_group": "C2/m", "property": "refractive index and optical absorption", "method": {"name": "r²SCAN+U+rVV10 by independent particles, moved to HSE06's gap, without excitons, local fields, phonons or spin–orbit coupling", "program": "dft", "known_error": "We have no test on magnets, and in our tests on 54 other crystals with direct gaps over 1.2 eV, it missed the refractive index measured below the gap by 3% on average."}, "notes": ["In a magnet one shift for all transitions is crude, and those within an ion's own shell, which colour many such crystals, are missing. Local fields would lower the index and the absorption most for light polarised perpendicular to its layers. In our tests on four layered semiconductors, that index less the one within the layers was 0.2 to 0.6 too high, so a large birefringence may be half the real one, and a small one many times too small or of the wrong sign.", "The onsets share the error of HSE06's gap. We have no test on such salts of divalent manganese, and in our tests on ten ionic halides without moments, to which it gave 4 to 6 eV, HSE06 was 1.1 to 2.6 eV narrower than the measured band gap.", "The remaining notes are on the crystal's structure and ground state.", "In our tests on five chlorides and bromides, the gap in r²SCAN with a U was up to 1.5 eV too narrow.", "r²SCAN+U+rVV10 can choose the wrong magnetic order, or give one to a crystal that really has none."], "caution": "The crystal's structure or ground state is in some doubt; see the notes after the results.", "values": {"refractive_index_at_long_wavelengths": 1.75, "electronic_permittivity": 3.07, "refractive_index_at_589_nm": 1.78, "refractive_index_at_589_nm_by_polarisation": {"along b": 1.73, "at 16° from a": 1.79, "at 11° from c": 1.83}, "birefringence_at_long_wavelengths": 0.086, "birefringence_at_589_nm": 0.098, "abbe_number": 33, "onset_of_direct_absorption_at_1_per_μm_eV": 4.67, "onset_above_band_gap_eV": 0.29, "onset_of_direct_absorption_at_10_per_μm_eV": 5.33, "direct_absorption_at_589_nm_per_μm": 0, "efficiency_of_an_ideal_solar_cell_0.5_μm_thick_by_direct_absorption_percent": 0.0}, "structure": {"cell": {"a": 12.105, "b": 7.089, "c": 10.352, "beta": 116.9}, "sites": [["Mn", "4i", 0.0418, 0, 0.1837], ["Ga", "4i", 0.3879, 0, 0.6503], ["Br", "4i", 0.1674, 0, 0.0458], ["Cl", "4i", 0.301, 0, 0.7885], ["Cl", "4i", 0.2733, 0, 0.4158], ["Cl", "8j", -0.0154, 0.2557, 0.3045]], "relaxed_in": "r²SCAN+U+rVV10 (U = 1.7 eV on Mn)", "starting_structure": "a calculated one from the Alexandria database"}, "ground_state": {"method": "r²SCAN+U+rVV10", "program": "dft", "energy_above_hull_meV_per_atom": 54, "magnetic_order": "antiferromagnetic"}, "notes_on_the_results": {"notes": ["Every transition is moved up by 0.75 eV, which makes the least direct gap 4.40 eV, as in HSE06. The band gap in HSE06 is 4.38 eV, and without phonons nothing is absorbed between the two.", "The transition across r²SCAN+U+rVV10's least direct gap, at Γ, is weak: its Kane energy 2|p|²/m is 0.06 eV, as a mean over polarisations. The first transition at that point whose mean Kane energy is 1 eV or more lies 0.28 eV higher.", "Some polarisation reaches 1 per μm at 4.58 eV, and at 4.81 eV all of them do, a spread of 0.23 eV. The first polarisation lies nearly perpendicular to the ab plane and the last at 9° from a, 85° apart.", "Up to 11 eV, the mean ε₂, smoothed by 0.1 eV, has peaks of 2.0 at 6.7 eV and 4.8 at 9.0 eV.", "The remaining notes are on the crystal's structure and ground state.", "The crystal's relaxation moved far from the starting structure."]}, "run_times": {"this_property": ["HSE06 single point with band energies (14 atoms, 15 k-points, bands at 5 k-points, spin-polarised): 25 s on 16 vCPUs (AMD EPYC).", "r²SCAN+U+rVV10 single point with independent-particle optics (14 atoms, 96 k-points, 48-point k-mesh for the optics, 144 bands, k·p interpolation between the k-points, spin-polarised): 2.1 min on 16 vCPUs (Intel Xeon).", "r²SCAN+U+rVV10 single point with independent-particle optics (14 atoms, 96 k-points, 1 k-point for the optics, 45 empty bands, spin-polarised): 1.8 min on 16 vCPUs (Intel Xeon).", "Together these used 69 vCPU-minutes."]}}